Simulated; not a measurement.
{"material": "amorphous Si₆₈Zn₁₅Al₁₂La₅ oxide", "family": "silicate glasses and oxynitrides", "design": {"base": "Si", "second": "La", "second_percent": 5, "third": "Al", "third_percent": 12, "fourth": "Zn", "fourth_percent": 15, "nitrogen": 0}, "nominal_atomic_percent": {"Al": 4.34, "La": 1.81, "O": 63.83, "Si": 24.59, "Zn": 5.42}, "method": "One cell of this glass, which learned potentials quenched from the melt and DFT then relaxed. One cell's values scatter about the glass's. Springs kept the hot anions from pairing. So fast a quench leaves more disorder than a real glass has, and the composition may really crystallise or unmix. VASP then calculated the cells in r²SCAN+rVV10 at one k-point, without spin. A cell counts as relaxed if no force is over 0.15 eV/Å. A learned potential proposes how the ions follow a strain or a field, and directions in which it slides are pinned. That can leave one cell's modulus a fifth too high. The moduli are Voigt's averages, an upper bound. Neighbours are counted within 1.32 times the cation's usual distance to its three nearest anions, and their means are over the cations. The mean bond length averages each kind of bond's median. The formation energy is from the elements' crystals and molecules, whose runs had their own cutoff and k-meshes, with no correction. The electrons' responses are plain r²SCAN's. The spectrum is of independent electrons on a finer mesh, with the empty bands raised by HSE06's shift. Tauc's line is fitted where α is 30,000 to 200,000 per cm, and no gap is given where it ends well below the cells' lowest transitions. The index is at 633 nm, from ε∞ in a finite field, with that spectrum's dispersion.", "check_against_measurements": {"summary": "Against measurements on dense films and bulk glasses of oxides and oxynitrides, this method's mean error, and its root-mean-square error in a change, were: density 1% low and 5% (45 cases); Young's modulus 18% low and 21% (29 cases); index 1% high and 3% (34 cases); dielectric constant κ 3% low and 37% (76 cases); Tauc gap 13% low and 23% (31 cases, and 1 with no value). Over amorphous materials of all sorts, they were 1% high and 2% for 50 bond lengths, and 1% high and 13% for 53 coordination numbers. No formation energy or thermal conductivity was compared.", "properties": {"density": {"bar": "met", "least_change_taken_as_resolved": "12%"}, "Young's modulus": {"bar": "missed, with an error in a change of 21% (23% among films), against a bar of 11% and 64% for predicting no change", "least_change_taken_as_resolved": "26%"}, "refractive index": {"bar": "missed, with an error in a change of 4.1% among films, against a bar of 3.5% and 19% for predicting no change", "least_change_taken_as_resolved": "7%"}, "dielectric constant κ": {"bar": "missed, with an error in a change of 37% (45% among films), against a bar of 15% and 90% for predicting no change", "least_change_taken_as_resolved": "57%"}, "Tauc gap": {"bar": "missed, with an error in a change of 23%, against a bar of 9% and 39% for predicting no change", "least_change_taken_as_resolved": "26%"}, "mean bond length": {"bar": "missed, with an error in a change of 2.7% among films, against a bar of 2% and 22% for predicting no change", "least_change_taken_as_resolved": "4%"}, "mean coordination number": {"bar": "missed, with an error in a change of 13% (15% among films), against a bar of 10% and 69% for predicting no change", "least_change_taken_as_resolved": "17%"}}}, "atoms_in_the_cell": {"Al": 4, "La": 2, "O": 62, "Si": 24, "Zn": 5}, "density_g_per_cm3": 2.905, "youngs_modulus_gpa": 63.756, "mean_coordination": 4.114, "mean_bond_length_angstrom": 1.766, "formation_energy_ev_per_atom": -2.873, "static_dielectric_constant": 6.291, "refractive_index": 1.569, "tauc_gap_ev": 6.362, "bulk_modulus_gpa": 39.347, "shear_modulus_gpa": 25.918, "electronic_dielectric_constant": 2.431, "hse06_gap_between_levels_at_gamma_ev": 5.391, "failures": [], "structure_from_the_learned_potential": {"cubic_cell_side_angstrom": 11.144, "positions_angstrom": {"Al": [[10.744, 10.333, 1.096], [7.428, 8.655, 8.751], [6.294, 6.004, 3.336], [7.27, 1.95, 0.683]], "La": [[0.304, 3.979, 7.523], [4.733, 4.067, 6.8]], "O": [[5.834, 7.907, 8.473], [0.537, 0.781, 7.315], [5.338, 4.771, 4.286], [2.115, 2.314, 0.286], [0.677, 9.356, 8.141], [8.074, 1.631, 10.182], [5.462, 7.014, 2.245], [8.016, 2.733, 2.035], [5.774, 9.138, 0.631], [3.773, 0.207, 4.691], [5.849, 2.757, 0.08], [8.255, 4.193, 4.597], [3.553, 2.841, 4.66], [9.59, 11.055, 6.037], [3.065, 1.315, 2.545], [10.051, 10.425, 2.826], [4.991, 9.5, 6.161], [2.41, 0.132, 8.873], [2.454, 4.97, 7.193], [6.997, 6.626, 4.911], [3.781, 3.387, 9.628], [1.177, 3.784, 9.48], [5.903, 9.978, 3.121], [6.068, 2.946, 8.526], [2.551, 4.887, 0.407], [0.137, 5.39, 4.609], [4.063, 9.453, 9.578], [0.899, 0.282, 1.602], [9.486, 0.048, 8.584], [0.139, 6.072, 1.952], [10.964, 8.616, 0.926], [3.144, 11.077, 0.267], [9.712, 11.023, 11.138], [9.336, 4.666, 8.63], [8.022, 9.126, 1.905], [3.338, 8.648, 4.333], [10.842, 6.735, 8.044], [6.928, 0.333, 1.203], [4.78, 0.916, 9.587], [1.205, 8.225, 3.097], [1.526, 4.053, 2.736], [2.37, 10.162, 6.389], [4.61, 7.148, 10.783], [10.376, 8.505, 6.133], [3.239, 7.168, 8.596], [9.852, 7.799, 3.222], [8.403, 7.218, 8.957], [6.855, 4.723, 6.838], [10.044, 3.94, 2.759], [1.661, 7.422, 6.542], [7.602, 10.015, 9.802], [8.371, 9.337, 4.605], [1.291, 1.388, 4.59], [5.85, 2.297, 3.637], [2.892, 6.25, 2.852], [7.615, 5.317, 2.442], [9.009, 6.064, 6.435], [9.568, 2.358, 7.323], [7.905, 9.11, 7.108], [3.421, 8.469, 1.652], [4.324, 6.435, 6.358], [4.08, 3.928, 2.23]], "Si": [[2.764, 4.846, 2.017], [1.544, 10.681, 7.672], [3.652, 10.958, 9.878], [10.04, 0.832, 7.324], [7.714, 5.315, 5.648], [9.003, 9.541, 6.072], [0.364, 8.028, 7.291], [9.252, 6.19, 8.139], [2.822, 1.444, 4.148], [6.634, 9.996, 1.684], [3.657, 9.841, 5.408], [2.393, 3.626, 10.504], [5.175, 2.491, 9.813], [0.015, 7.647, 2.163], [4.844, 7.895, 1.068], [2.302, 0.981, 1.149], [2.912, 6.524, 7.138], [8.417, 4.007, 2.909], [8.644, 0.085, 9.979], [4.755, 3.434, 3.606], [0.162, 4.858, 3.085], [4.467, 7.911, 9.354], [2.791, 7.883, 3.014], [8.994, 9.208, 3.145]], "Zn": [[0.136, 0.452, 3.576], [5.626, 0.531, 3.57], [8.049, 3.078, 8.566], [5.761, 7.79, 6.255], [10.192, 6.848, 4.973]]}}, "structure_relaxed_by_dft": {"cubic_cell_side_angstrom": 11.078, "positions_angstrom": {"Al": [[10.692, 10.239, 1.078], [7.355, 8.614, 8.709], [6.306, 5.996, 3.319], [7.21, 1.947, 0.693]], "La": [[0.277, 3.971, 7.424], [4.707, 4.051, 6.773]], "O": [[5.782, 7.838, 8.416], [0.513, 0.818, 7.256], [5.377, 4.747, 4.266], [2.091, 2.294, 0.261], [0.667, 9.333, 8.121], [8.025, 1.644, 10.143], [5.446, 6.954, 2.206], [7.953, 2.728, 2.039], [5.702, 9.082, 0.586], [3.759, 0.23, 4.674], [5.788, 2.751, 0.098], [8.218, 4.163, 4.616], [3.551, 2.851, 4.635], [9.503, 11.009, 5.963], [3.059, 1.32, 2.525], [9.986, 10.329, 2.798], [4.985, 9.483, 6.142], [2.39, 0.197, 8.828], [2.436, 4.928, 7.077], [6.99, 6.625, 4.895], [3.752, 3.361, 9.541], [1.159, 3.786, 9.389], [5.83, 9.866, 3.088], [6.047, 2.931, 8.469], [2.544, 4.858, 0.404], [0.182, 5.316, 4.63], [3.988, 9.38, 9.475], [0.9, 0.263, 1.596], [9.402, 0.07, 8.507], [0.136, 5.973, 1.967], [10.906, 8.521, 0.901], [3.152, 10.996, 0.275], [9.675, 10.952, 11.054], [9.288, 4.646, 8.613], [7.956, 9.04, 1.855], [3.311, 8.611, 4.323], [10.791, 6.725, 8.037], [6.875, 0.333, 1.219], [4.79, 0.891, 9.527], [1.174, 8.133, 3.108], [1.567, 3.976, 2.739], [2.349, 10.124, 6.361], [4.536, 7.075, 10.703], [10.299, 8.476, 6.103], [3.18, 7.099, 8.502], [9.771, 7.712, 3.198], [8.35, 7.204, 8.941], [6.823, 4.757, 6.852], [10.024, 3.822, 2.819], [1.618, 7.396, 6.453], [7.525, 9.978, 9.752], [8.284, 9.266, 4.561], [1.272, 1.398, 4.566], [5.851, 2.256, 3.652], [2.893, 6.188, 2.871], [7.664, 5.326, 2.461], [8.994, 6.036, 6.424], [9.464, 2.379, 7.224], [7.822, 9.06, 7.064], [3.372, 8.397, 1.643], [4.287, 6.43, 6.249], [4.117, 3.898, 2.208]], "Si": [[2.785, 4.795, 2.01], [1.521, 10.661, 7.635], [3.637, 10.891, 9.812], [9.947, 0.858, 7.245], [7.686, 5.31, 5.646], [8.918, 9.49, 6.023], [0.356, 8.01, 7.26], [9.207, 6.171, 8.136], [2.805, 1.461, 4.124], [6.57, 9.917, 1.653], [3.641, 9.804, 5.392], [2.364, 3.613, 10.418], [5.148, 2.476, 9.751], [0.003, 7.553, 2.145], [4.79, 7.829, 1.045], [2.297, 0.973, 1.134], [2.875, 6.489, 7.026], [8.398, 3.974, 2.931], [8.584, 0.1, 9.917], [4.78, 3.414, 3.593], [0.2, 4.766, 3.105], [4.401, 7.838, 9.274], [2.767, 7.82, 3.024], [8.914, 9.123, 3.108]], "Zn": [[0.12, 0.465, 3.533], [5.604, 0.487, 3.585], [8.005, 3.104, 8.519], [5.753, 7.761, 6.216], [10.191, 6.806, 4.947]]}}, "run_times": ["melt and quench on the learned potential PET-MAD-S 1.6 (with VASP's single points, to correct its pressure), 6 runs (97 to 102 atoms): 6,066 to 6,807 s each on 4 vCPUs (AMD EPYC).", "r²SCAN+rVV10 relaxation in VASP, 6 runs (97 to 102 atoms): 687 to 1,818 s each on 16 vCPUs (AMD EPYC, Intel Xeon).", "r²SCAN response to a field in VASP, 4 runs (97 to 102 atoms): 995 to 2,555 s each on 16 vCPUs (AMD EPYC, Intel Xeon).", "r²SCAN+rVV10 force constants in VASP, 4 runs (97 to 102 atoms): 909 to 1,674 s each on 16 vCPUs (AMD EPYC).", "r²SCAN+rVV10 elastic constants in VASP, 6 runs (97 to 102 atoms): 2,084 to 2,802 s each on 16 vCPUs (AMD EPYC).", "HSE06 levels in VASP, 4 runs (97 to 102 atoms): 167 to 378 s each on 16 vCPUs (AMD EPYC, Intel Xeon).", "r²SCAN optical spectrum in VASP, 4 runs (97 to 102 atoms): 549 to 891 s each on 16 vCPUs (AMD EPYC, Intel Xeon)."]}